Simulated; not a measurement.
{"formula": "SrSc2O4", "space_group": "Cmcm", "property": "effective masses", "method": {"name": "r²SCAN without spin–orbit coupling or phonons, as the bare bands' conductivity masses, averaged over each edge's carriers at 300 K", "program": "The DFT code and BoltzTraP2 26.3.1", "known_error": "We have no test on bands as narrow as its holes', whose masses depend strongly on the functional, and whose real carriers often hop as small polarons, while in our tests the electrons' masses of 12 semiconductors were 8% off HSE06's."}, "notes": ["A carrier's mass is the harmonic mean over directions.", "The distance to the next band is the least at one k-point, among the states within 0.1 eV of the edge.", "Coordinates of k are in the reciprocal axes of the conventional cell.", "The remaining notes are on the crystal's structure and ground state.", "The gap in r²SCAN is typically 20 to 30% too narrow, by our tests."], "caution": "The crystal's structure or ground state is in some doubt; see the notes after the results.", "values": {"electron_mass_mₑ": 0.8, "electron_masses_by_direction_mₑ": {"along a": 0.51, "along b": 0.85, "along c": 1.6}, "electron_density_of_states_mass_mₑ": 0.87, "effective_density_of_conduction_states_at_300_K_per_cm3": 2e+19, "conduction_bottom_at": "zone-boundary point k = (0, 1, 0)", "distance_to_the_next_conduction_band_eV": 0.23, "hole_mass_mₑ": 3.5, "hole_masses_by_direction_mₑ": {"along c": 1.8, "along a": 5.0, "along b": 10}, "hole_density_of_states_mass_mₑ": 5.6, "effective_density_of_valence_states_at_300_K_per_cm3": 3.3e+20, "valence_top_at": "Γ", "distance_to_the_next_valence_band_eV": 0.0}, "structure": {"cell": {"a": 3.179, "b": 10.447, "c": 10.6}, "sites": [["Sr", "4c", 0, 0.1115, 0.25], ["Sc", "8f", 0, 0.3649, 0.0706], ["O", "4a", 0, 0, 0], ["O", "4c", 0, 0.4355, 0.25], ["O", "8f", 0, 0.2629, 0.6045]], "relaxed_in": "r²SCAN", "starting_structure": "a calculated one from the Materials Project"}, "ground_state": {"method": "r²SCAN", "program": "dft", "energy_above_hull_meV_per_atom": 32, "magnetic_order": "none"}, "notes_on_the_results": {"notes": ["The remaining notes are on the crystal's structure and ground state.", "The crystal lies 32 meV per atom above another structure of this formula, one from the Materials Project in space group Pnma."]}, "run_times": {"this_property": ["r²SCAN single point with band energies, 2 runs (14 atoms, 80 k-points): 11 s (bands at 21 k-points) and 16 s (bands at 68 k-points) on 4 vCPUs (AMD EPYC).", "r²SCAN single point with band energies, 4 runs (14 atoms, 80 k-points): from 8 s (bands at 246 k-points) to 65 s (bands at 254 k-points) on 16 vCPUs, summing to 93 s.", "BoltzTraP2, band interpolation and Boltzmann transport (14 atoms, 7 bands, 549 irreducible k-points): 22 s on 4 vCPUs (Intel Xeon).", "Together these used 28 vCPU-minutes."]}}